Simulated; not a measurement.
{"formula": "Pb3SnTe4", "space_group": "P4/mmm", "property": "band gap", "method": {"name": "HSE06, without phonons or spin–orbit coupling, but for the values that name the coupling", "program": "dft", "known_error": "In our tests on 56 compounds of Tl, Pb or Bi, HSE06 without spin–orbit coupling missed the measured gap by 0.5 eV on average, and was usually too wide."}, "notes": ["The change that spin–orbit coupling makes to the gap is from HSE06 made self-consistent with it.", "In our tests on 16 gaps under 4 eV, HSE06 with the coupling was 0.2 eV narrower than measured on average, and it can be 1 eV narrower in an ionic crystal."], "caution": "Some of these results are doubtful; see the notes after them.", "values": {"band_gap_eV": 0.65, "gap_type": "direct", "valence_top_at": "X", "conduction_bottom_at": "X", "least_direct_gap_eV": 0.65, "band_gap_with_spin_orbit_eV": 0.0}, "structure": {"cell": {"a": 4.563, "c": 12.904}, "sites": [["Pb", "1a", 0, 0, 0], ["Pb", "2h", 0.5, 0.5, 0.2508], ["Sn", "1b", 0, 0, 0.5], ["Te", "1c", 0.5, 0.5, 0], ["Te", "1d", 0.5, 0.5, 0.5], ["Te", "2g", 0, 0, 0.2534]], "relaxed_in": "r²SCAN+rVV10", "starting_structure": "a calculated one from the Materials Project"}, "ground_state": {"method": "r²SCAN+rVV10", "program": "dft", "energy_above_hull_meV_per_atom": 5, "band_gap_eV": 0.51, "band_gap_with_spin_orbit_eV": 0.0, "magnetic_order": "none"}, "notes_on_the_results": {"notes": ["With the coupling, any gap is under 0.05 eV."]}, "run_times": {"this_property": ["HSE06 single point with band energies, 2 runs (8 atoms): 15 s (36 k-points, bands at 1 k-point) and 30 s (72 k-points, bands at 2 k-points) on 16 vCPUs (AMD EPYC).", "HSE06+SOC single point with band energies (8 atoms, 36 k-points, bands at 3 k-points): 89 s on 32 vCPUs (AMD EPYC).", "Together these used 59 vCPU-minutes."]}}